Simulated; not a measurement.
{"title": "Next cycle's ligand exchange, on α-cristobalite SiO₂(101) with 4.9 single silanols per nm²: first TaCl₅ binds at O–H and loses Cl as HCl; then H₂O replaces the grafted group's Cl with OH, releasing HCl (four times); and in this step HfCl₄ binds at the grafted group's O–H and loses Cl as HCl", "sort": "next cycle's ligand exchange", "process": "Steps of this sort occur in a precursor's half-cycle of atomic layer deposition. These molecules and this surface are one of many combinations that were calculated for comparison, and need not be a working process.", "equation": "Ta–O–H* + HfCl₄ → Ta–O–HfCl₃* + HCl", "notation": "A star marks what is bound to the surface. The atoms before a grafted atom count the surface's hydrogens that its ligands have taken, and it may be bonded to more.", "surface": "α-cristobalite SiO₂(101) with 4.9 single silanols per nm², carrying the product of O–H* + TaCl₅ → O–TaCl₄* + HCl, and then of O–TaCl₄* + H₂O → O–TaCl₃(OH)* + HCl, and then of O–TaCl₃(OH)* + H₂O → O–TaCl₂(OH)₂* + HCl, and then of O–TaCl₂(OH)₂* + H₂O → O–TaCl(OH)₃* + HCl, and then of O–TaCl(OH)₃* + H₂O → O–Ta(OH)₄* + HCl. Its Ta atom is bonded to one O and one OH of the face's own", "molecules": ["TaCl₅, tantalum pentachloride", "H₂O, water", "HfCl₄, hafnium tetrachloride", "HCl, hydrogen chloride"], "series": [{"series": "on α-cristobalite SiO₂(101) with 4.9 single silanols per nm²: first TaCl₅ binds at O–H and loses Cl as HCl; then H₂O replaces the grafted group's Cl with OH, releasing HCl (four times); and in this step MCl₄ binds at the grafted group's O–H and loses Cl as HCl", "what_changes": "the central atom M", "here": "Hf"}, {"series": "on α-cristobalite SiO₂(101) with 4.9 single silanols per nm²: first TaCl₅ binds at O–H and loses Cl as HCl; then H₂O replaces the grafted group's Cl with OH, releasing HCl (four times); and in this step HfL₄ binds at the grafted group's O–H and loses L as HL", "what_changes": "the ligand L", "here": "Cl"}, {"series": "on α-cristobalite SiO₂(101) with 4.9 single silanols per nm², at a grafted M–OH: HfCl₄ binds at O–H and loses Cl as HCl", "what_changes": "the hydroxide or amide that is grafted beneath", "here": "Ta(OH)₄"}], "method": {"slab": "The slab was cut from the bulk crystal, with two sheets of tetrahedra. Its lowest layers are held at the bulk's places, and their cut bonds are capped with H. Its top was annealed with the learned potential PET-MAD-S 1.6, and r²SCAN+rVV10 then chose among several forms. The cell has r²SCAN+rVV10's own lattice constants. For this record DFT relaxed all but the 40 held atoms of the slab's 120 (TaSi₃₂H₁₉O₆₈), in a periodic cell of 12.86 by 12.86 Å at 99° (1.63 nm²) that is 25 Å high.", "dft": "Plane-wave PAW DFT in our DFT code, with a cutoff of 540 eV (around which the plane waves fade out), the Γ point alone, Gaussian smearing of 0.01 eV and a dipole correction. Each gas is one molecule in a box, at the same cutoff. Structures were converged on r²SCAN+rVV10's own forces, to 0.03 eV/Å unless a doubt says otherwise, by our optimiser, in which a learned potential only chooses the next point. Each energy is then a single point with a search for lower electronic states, magnetic ones included. The values in HSE06-D3(BJ), rev-vdW-DF2, RPBE and ωB97M-V are such single points on r²SCAN+rVV10's structures, and not those methods' own minima or saddles. RPBE has no dispersion term, so can put a state that dispersion binds, as it does a large adsorbed molecule, far too high.", "search": "Paths were searched with the potential PET-MAD (PET-MAD-S 1.6, learned from r²SCAN without spin), with D3(BJ) added. From 8 choices of reacting atoms it relaxed 269 poses with the bonds half made, tried to climb from 33 of them to saddles, and drove the bonds from 20 other starts, and found 37 paths, repeats included. The choices were of these sorts: at an OH bonded to one Ta, with that group's own hydrogen; at an OH bonded to one Ta, with the proton of a neighbour, an OH bonded to one Ta. A second learned potential made 162 further searches for saddles and relaxed 200 poses of the adsorbed gas. 6 of the lowest paths were then tried in DFT. The record gives one that runs downhill from the gas if there is one, and otherwise the lowest, preferring those without side reactions. Each saddle has a negative curvature in DFT, and was followed down on both sides. A lower path, or another reaction altogether, may exist. Any barrier between the gas and the path's start wasn't searched for in DFT.", "zero_point_terms": "They are harmonic, from the vibrations of 8 atoms at and around the reacting bonds, with all the others held. Each is for r²SCAN+rVV10's own states, and needn't suit a method whose value is between others.", "warnings": "The optimiser's points go through the program's interface for dynamics, which can warn of a trajectory's energy whenever the search jumps to an unrelated structure. A real change of electronic state at a given structure shows against its single point, and is then listed as a doubt."}, "known_errors": ["This sort of step missed our check against measurements. Against 4 measured apparent activation energies, of silanes with silica's OH and of water with Al–CH₃, with zero-point terms added, r²SCAN+rVV10 was off by 0.27 eV on average (31% of their mean size), and too low in 2. On the same structures the error was 0.26 eV (30%) in HSE06-D3(BJ), 0.28 eV (33%) in rev-vdW-DF2, 0.48 eV (56%) in RPBE. Of 5 differences over 0.3 eV between those cases, r²SCAN+rVV10 had the right sign in 3, and was off by 0.45 eV (55%) on average. One reference was measured in supercritical CO₂, and one is our slope through two measured rates. No barrier of a metal precursor, or on a nitride, was checked. As a rough test of energies, one molecule's ligand exchanges in r²SCAN+rVV10 released this share of a whole cycle's measured heat, which includes the film's condensation: 72% for Al₂O₃.", "In 97 random steps of this kind, searched with one potential, a second search with twice the tries found a path more than 0.1 eV lower, or one with no barrier, in 16, where barriers averaged 0.9 eV. Three slower ones hadn't ended, and neither search can find a mechanism that wasn't among its routes.", "On our structures, mostly of non-metals, VASP's single points repeated 133 of r²SCAN+rVV10's barriers to 0.008 eV on average (1% of their mean size), and 159 reaction energies to 0.012 eV (1%). A finer k-mesh moved such values by under 0.01 eV on average (under 1%), and by 0.17 eV at most.", "Energies are electronic ones, extrapolated to no smearing, with no zero-point, thermal or entropy terms and no spin–orbit coupling. They hold for this slab and coverage, and the slab's size wasn't varied for this case."], "doubts": ["Some of these results are doubtful; see the notes after them."], "reacting_bonds": {"site_and_mechanism": "at an OH bonded to one Ta, with that group's own hydrogen", "bonds_to_form": ["H118–Cl122", "Hf121–O117"], "bonds_to_break": ["O117–H118"], "bonds_free_to_break_or_stay": ["Hf121–Cl122"]}, "outcome": "One saddle was found on the path. The path's largest rise is from the adsorbed complex to the products apart.", "values": [{"quantity": "barrier", "definition": "The energy of the saddle less that of the adsorbed complex. The path itself starts 0.57 eV above the latter, and no barrier between those two was calculated.", "eV": {"r²SCAN+rVV10": 1.07, "HSE06-D3(BJ)": 1.13, "rev-vdW-DF2": 0.97, "RPBE": 1.12, "ωB97M-V": 1.19}, "agreement": "The slab's 4 methods with dispersion span 0.22 eV, or 21% of r²SCAN+rVV10's value.", "zero_point_term_to_add_eV": {"r²SCAN+rVV10": -0.12}}, {"quantity": "saddle's energy from the gas", "definition": "The energy of the saddle less that of the reactants apart. It's negative where the saddle lies below the gas's level.", "eV": {"r²SCAN+rVV10": -1.06, "HSE06-D3(BJ)": -1.04, "rev-vdW-DF2": -0.82, "RPBE": 0.35, "ωB97M-V": -1.02}, "agreement": "The slab's 4 methods with dispersion agree on the sign, and span 0.24 eV, or 23% of r²SCAN+rVV10's value. RPBE, without dispersion, has the opposite sign to r²SCAN+rVV10.", "zero_point_term_to_add_eV": {"r²SCAN+rVV10": -0.09}}, {"quantity": "reverse barrier", "definition": "The energy of the saddle less that of the path's end.", "eV": {"r²SCAN+rVV10": 0.18, "HSE06-D3(BJ)": 0.2, "rev-vdW-DF2": 0.17, "RPBE": 0.22, "ωB97M-V": 0.33}, "agreement": "The slab's 4 methods with dispersion span 0.16 eV, or 89% of r²SCAN+rVV10's value.", "zero_point_term_to_add_eV": {"r²SCAN+rVV10": -0.05}}, {"quantity": "largest rise", "definition": "Each method's own largest rise from one state to a later one, between the reactants and the products, among the states that it calculated. In r²SCAN+rVV10 it's from the adsorbed complex to the products apart.", "eV": {"r²SCAN+rVV10": 1.22, "HSE06-D3(BJ)": 1.16, "rev-vdW-DF2": 1.03, "RPBE": 1.12, "ωB97M-V": 1.19}, "agreement": "The slab's 4 methods with dispersion span 0.19 eV, or 16% of r²SCAN+rVV10's value.", "zero_point_term_to_add_eV": {"r²SCAN+rVV10": -0.12}}, {"quantity": "adsorption energy", "definition": "The energy of the adsorbed complex less that of the reactants apart. It's negative where the gas binds, before it reacts. Only places near the reacting sites were searched.", "eV": {"r²SCAN+rVV10": -2.14, "HSE06-D3(BJ)": -2.17, "rev-vdW-DF2": -1.8, "RPBE": -0.77, "ωB97M-V": -2.21}, "agreement": "The slab's 4 methods with dispersion agree on the sign, and span 0.41 eV, or 19% of r²SCAN+rVV10's value. RPBE, without dispersion, has the same sign as r²SCAN+rVV10.", "zero_point_term_to_add_eV": {"r²SCAN+rVV10": 0.03}}, {"quantity": "reaction energy", "definition": "The energy of the products apart less that of the reactants apart. It's negative where the step releases energy. The surface after was relaxed from this path's end, and may not be in its lowest form.", "eV": {"r²SCAN+rVV10": -0.92, "HSE06-D3(BJ)": -1.01, "rev-vdW-DF2": -0.76, "RPBE": -0.09, "ωB97M-V": -1.03}, "agreement": "The slab's 4 methods with dispersion agree on the sign, and span 0.27 eV, or 29% of r²SCAN+rVV10's value. RPBE, without dispersion, has the same sign as r²SCAN+rVV10.", "zero_point_term_to_add_eV": {"r²SCAN+rVV10": -0.09}}, {"quantity": "reaction energy to the lowest product found", "definition": "The same equation's energy, to the lowest product of a separate search over sites and conformers, which a learned potential proposed and DFT relaxed. No path to that product was calculated. This case's series take this value. Its route or site, before it relaxed: at an OH on Ta, with the proton of a neighbour, an OH bonded to one Si and one Ta, with the protons on and beside the graft free to move. In it O103 is bonded to Si81, Ta110 and Hf121; O111 is bonded to H113, Ta110 and Hf121; H113 is bonded to O111; O114 is bonded to H116 and Ta110; H116 is bonded to O114; O117 is bonded to H118 and Ta110; H118 is bonded to O117; O119 is bonded to H120, Ta110 and Hf121; H120 is bonded to O119; Hf121 is bonded to O119, O111, O103, Cl125, Cl124 and Cl123.", "eV": {"r²SCAN+rVV10": -1.32, "HSE06-D3(BJ)": -1.35, "rev-vdW-DF2": -1.06, "RPBE": -0.13, "ωB97M-V": -1.48}, "agreement": "The slab's 4 methods with dispersion agree on the sign, and span 0.42 eV, or 32% of r²SCAN+rVV10's value. RPBE, without dispersion, has the same sign as r²SCAN+rVV10."}, {"quantity": "reaction energy before anything leaves", "definition": "The energy of the path's end less that of the reactants apart.", "eV": {"r²SCAN+rVV10": -1.24, "HSE06-D3(BJ)": -1.24, "rev-vdW-DF2": -0.99, "RPBE": 0.13, "ωB97M-V": -1.35}, "agreement": "The slab's 4 methods with dispersion agree on the sign, and span 0.36 eV, or 29% of r²SCAN+rVV10's value. RPBE, without dispersion, has the opposite sign to r²SCAN+rVV10.", "zero_point_term_to_add_eV": {"r²SCAN+rVV10": -0.04}}, {"quantity": "desorption energy of what leaves", "definition": "The energy of the products apart less that of the path's end. It includes the surface's relaxation afterwards, and no barrier to it was searched for.", "eV": {"r²SCAN+rVV10": 0.32, "HSE06-D3(BJ)": 0.23, "rev-vdW-DF2": 0.23, "RPBE": -0.22, "ωB97M-V": 0.32}, "agreement": "The slab's 4 methods with dispersion agree on the sign, and span 0.09 eV, or 28% of r²SCAN+rVV10's value. RPBE, without dispersion, has the opposite sign to r²SCAN+rVV10.", "zero_point_term_to_add_eV": {"r²SCAN+rVV10": -0.05}}], "rate_constants": {"about": "log₁₀ of rates in s⁻¹ over one saddle at one site, by harmonic transition-state theory. Each takes its method's energies, and r²SCAN+rVV10's quantum vibrations of the atoms that the zero-point terms cover, with those under 50 cm⁻¹ raised to that. The spread is that of the methods with dispersion. It isn't the whole error, since tunnelling, other paths, anharmonic motion and the other atoms' entropy are left out. None is given where a barrier is too low for the theory, or from a molecule that the method binds by under 3kT. They haven't been checked against measurements, and aren't rates of growth or etching.", "tables": [{"of": "From the adsorbed complex over the saddle. The molecule can desorb instead, so this doesn't rank gases by how readily they react. The products lie above this saddle, so the whole step can be far slower.", "rates": [{"celsius": 100, "log10_per_second": {"r²SCAN+rVV10": -0.3, "HSE06-D3(BJ)": -1.0, "rev-vdW-DF2": 1.1, "RPBE": -0.9, "ωB97M-V": -1.9}, "spread_in_decades": 3.0}, {"celsius": 200, "log10_per_second": {"r²SCAN+rVV10": 2.5, "HSE06-D3(BJ)": 1.9, "rev-vdW-DF2": 3.6, "RPBE": 1.9, "ωB97M-V": 1.2}, "spread_in_decades": 2.4}, {"celsius": 300, "log10_per_second": {"r²SCAN+rVV10": 4.3, "HSE06-D3(BJ)": 3.8, "rev-vdW-DF2": 5.2, "RPBE": 3.8, "ωB97M-V": 3.2}, "spread_in_decades": 2.0}, {"celsius": 400, "log10_per_second": {"r²SCAN+rVV10": 5.5, "HSE06-D3(BJ)": 5.1, "rev-vdW-DF2": 6.3, "RPBE": 5.1, "ωB97M-V": 4.6}, "spread_in_decades": 1.7}]}, {"of": "Backwards from the path's end over the saddle. The molecule can desorb instead, so this doesn't rank gases by how readily they react.", "rates": [{"celsius": 100, "log10_per_second": {"r²SCAN+rVV10": 10.2, "HSE06-D3(BJ)": 9.8, "rev-vdW-DF2": 10.3, "RPBE": null, "ωB97M-V": 8.2}, "spread_in_decades": 2.1}, {"celsius": 200, "log10_per_second": {"r²SCAN+rVV10": 10.5, "HSE06-D3(BJ)": 10.2, "rev-vdW-DF2": 10.6, "RPBE": null, "ωB97M-V": 8.9}, "spread_in_decades": 1.7}, {"celsius": 300, "log10_per_second": {"r²SCAN+rVV10": 10.7, "HSE06-D3(BJ)": 10.5, "rev-vdW-DF2": 10.8, "RPBE": null, "ωB97M-V": 9.4}, "spread_in_decades": 1.4}, {"celsius": 400, "log10_per_second": {"r²SCAN+rVV10": 10.8, "HSE06-D3(BJ)": 10.6, "rev-vdW-DF2": 10.9, "RPBE": null, "ωB97M-V": 9.7}, "spread_in_decades": 1.2}]}]}, "notes": ["In the search for the lowest product the protons around the graft could move. So its bridging O usually keeps an H, with a neighbouring group having lost one instead, and the graft can gain a further bond to the surface. The equation shows neither."], "states": {"about": "All of these are r²SCAN+rVV10's, unless a key names another method. An atom's number is its place in the cell, and a bonded neighbour is any atom within about 1.3 times the sum of the covalent radii, which at a saddle can be a mere contact. Energies count from the surface before the step, with any arriving gas far away. An imaginary wavenumber is from DFT's curvature along a direction that the optimiser's model gave, so its size is a lower limit. Stiff vibrations are the harmonic ones above 1300 cm⁻¹, of the atoms around the reacting bonds alone. A slab's gap and edges are those of the whole thin slab at its k-points, surface states and underside included, so they aren't the material's own. Where a molecule has no bound empty level, its LUMO is a state of its box. The dipole is the whole cell's, and is positive where its positive end is on top.", "in_order": [{"state": "the surface before the step", "is": "a minimum", "lengths_Å": {"O117–H118": 0.96}, "stiff_vibrations_per_cm": [3870], "bonded_neighbours_Å": {"O117": "H118 0.96, Ta110 1.88", "H118": "O117 0.96"}, "bader_charges_e": {"O117": -1.17, "H118": 0.61}, "gap_eV": {"r²SCAN+rVV10": 5.81, "HSE06-D3(BJ)": 7.07}, "band_edges_from_the_vacuum_eV": {"r²SCAN+rVV10": {"highest_filled": -7.49, "lowest_empty": -1.68}, "HSE06-D3(BJ)": {"highest_filled": -8.39, "lowest_empty": -1.32}}, "dipole_e_Å": 0.21}, {"state": "the arriving gas", "is": "a molecule of HfCl₄", "lengths_Å": {"Hf121–Cl122": 2.3}, "bonded_neighbours_Å": {"Hf121": "Cl123 2.30, Cl122 2.30, Cl124 2.30, Cl125 2.30", "Cl122": "Hf121 2.30"}, "bader_charges_e": {"Hf121": 2.39, "Cl122": -0.6}, "homo_lumo_gap_eV": {"r²SCAN+rVV10": 5.88, "HSE06-D3(BJ)": 6.82}}, {"state": "the adsorbed complex", "is": "a minimum off the path, the lowest that was found with the gas whole, which may lie at another site", "energy_eV": -2.14, "lengths_Å": {"Hf121–Cl122": 2.35, "Hf121–O111": 2.15, "Hf121–O119": 2.18}, "stiff_vibrations_per_cm": [3450], "bonded_neighbours_Å": {"O111": "H113 0.98, Ta110 2.03, Hf121 2.15", "O119": "H120 0.96, Ta110 2.08, Hf121 2.18", "Hf121": "O111 2.15, O119 2.18, Cl122 2.35, Cl124 2.40, Cl123 2.43, Cl125 2.49", "Cl122": "Hf121 2.35"}, "bader_charges_e": {"O111": -1.31, "O119": -1.28, "Hf121": 2.57, "Cl122": -0.64, "sum over the atoms from the gas": -0.12}, "gap_eV": {"r²SCAN+rVV10": 4.55, "HSE06-D3(BJ)": 5.55}, "dipole_e_Å": -0.83, "other_bonds_since_the_reactants": "O111–Hf121 and O119–Hf121 formed"}, {"state": "the path's start", "is": "a minimum", "energy_eV": -1.57, "lengths_Å": {"H118–Cl122": 3.42, "Hf121–O117": 2.26, "O117–H118": 0.96, "Hf121–Cl122": 2.42}, "other_bonds_since_the_reactants": "O114–Hf121 formed"}, {"state": "the saddle", "is": "a saddle", "energy_eV": -1.06, "lengths_Å": {"H118–Cl122": 1.43, "Hf121–O117": 2.17, "O117–H118": 1.39, "Hf121–Cl122": 2.77}, "angles_deg": {"O117–H118–Cl122": 149, "Hf121–Cl122–H118": 61, "H118–O117–Hf121": 83, "Cl122–Hf121–O117": 65}, "imaginary_wavenumber_per_cm": 415, "stiff_vibrations_per_cm": [1446], "bonded_neighbours_Å": {"O117": "Ta110 1.87, Hf121 2.17", "H118": "Cl122 1.43", "Hf121": "O114 2.15, O117 2.17, Cl123 2.35, Cl125 2.36, Cl124 2.37, Cl122 2.77", "Cl122": "H118 1.43, Hf121 2.77"}, "bader_charges_e": {"O117": -1.18, "H118": 0.48, "Hf121": 2.55, "Cl122": -0.52}, "gap_eV": {"r²SCAN+rVV10": 4.59, "HSE06-D3(BJ)": 5.56}, "dipole_e_Å": -0.48, "other_bonds_since_the_reactants": "O114–Hf121 formed"}, {"state": "the path's end", "is": "a minimum", "energy_eV": -1.24, "lengths_Å": {"H118–Cl122": 1.29, "Hf121–O117": 2.05, "O117–H118": 2.94, "Hf121–Cl122": 2.94}, "stiff_vibrations_per_cm": [2885], "bonded_neighbours_Å": {"O117": "Ta110 1.83, Hf121 2.05", "H118": "Cl122 1.29", "Hf121": "O117 2.05, O114 2.13, Cl125 2.34, Cl123 2.37, Cl124 2.40, Cl122 2.94", "Cl122": "H118 1.29, Hf121 2.94"}, "bader_charges_e": {"O117": -1.15, "H118": 0.34, "Hf121": 2.55, "Cl122": -0.3}, "gap_eV": {"r²SCAN+rVV10": 5.01, "HSE06-D3(BJ)": 5.99}, "dipole_e_Å": -0.41, "other_bonds_since_the_reactants": "O114–Hf121 formed"}, {"state": "the surface after the step", "is": "a minimum", "lengths_Å": {"Hf121–O117": 2.07}, "bonded_neighbours_Å": {"O117": "Ta110 1.82, Hf121 2.07", "Hf121": "O114 2.06, O117 2.07, Cl125 2.33, Cl123 2.35, Cl124 2.40"}, "bader_charges_e": {"O117": -1.14, "Hf121": 2.54}, "gap_eV": {"r²SCAN+rVV10": 5.1, "HSE06-D3(BJ)": 6.09}, "band_edges_from_the_vacuum_eV": {"r²SCAN+rVV10": {"highest_filled": -7.82, "lowest_empty": -2.72}, "HSE06-D3(BJ)": {"highest_filled": -8.45, "lowest_empty": -2.36}}, "dipole_e_Å": -0.13, "other_bonds_since_the_reactants": "O114–Hf121 formed"}, {"state": "the leaving gas", "is": "a molecule of HCl", "lengths_Å": {"H118–Cl122": 1.28}, "stiff_vibrations_per_cm": [2973], "bonded_neighbours_Å": {"H118": "Cl122 1.28", "Cl122": "H118 1.28"}, "bader_charges_e": {"H118": 0.29, "Cl122": -0.29}, "homo_lumo_gap_eV": {"r²SCAN+rVV10": 7.77, "HSE06-D3(BJ)": 8.29}}]}, "structures": {"about": "Positions in Å of the reacting groups and the atoms that hold them, with the vacuum along +z. The slab is periodic in its plane, so two bonded atoms may be printed a cell apart. The minima and saddles are r²SCAN+rVV10's.", "the path's start": "Ta110 2.83 11.17 15.37; O114 2.73 9.11 15.18; O117 1.52 10.58 16.71; H118 0.89 11.11 17.21; Hf121 1.45 8.32 16.74; Cl122 -0.44 8.62 15.28; Cl123 0.17 8.51 18.70; Cl124 1.69 6.00 16.27; Cl125 3.56 8.37 18.01", "the saddle": "Ta110 2.74 11.24 15.45; O114 3.15 9.23 15.16; O117 1.49 10.42 16.58; H118 0.38 9.90 15.93; Hf121 2.04 8.33 16.76; Cl122 -0.26 8.80 15.29; Cl123 0.57 7.93 18.55; Cl124 2.23 6.19 15.78; Cl125 3.99 8.46 18.09", "the path's end": "Ta110 2.71 11.26 15.47; O114 3.07 9.22 15.21; O117 1.57 10.51 16.69; H118 -1.01 9.28 16.04; Hf121 1.93 8.50 16.86; Cl122 -0.39 8.71 15.07; Cl123 0.15 8.14 18.38; Cl124 2.11 6.31 15.91; Cl125 3.75 8.56 18.34"}, "notes_on_the_results": {"doubts": ["The path's start lies 0.57 eV above the adsorbed complex. No path up to it was converged, so a higher saddle may lie there. Or a much easier way may start from that complex."]}, "run_times": ["search for the lowest product with the learned potential PET-MAD and D3(BJ), 6 runs (118 to 125 atoms): 297 to 679 s each on 16 vCPUs (AMD EPYC, Intel Xeon).", "first guesses at the step's saddles with the learned potential PET-MAD and D3(BJ), 6 runs (118 to 125 atoms): 341 to 601 s each on 16 vCPUs (AMD EPYC, Intel Xeon).", "relaxations with a learned potential, and not DFT, 7 runs (116 to 125 atoms): 19 to 84 s each on one shared H100.", "checks of the proposed structures with the learned potential PET-MAD and D3(BJ), 7 runs (118 to 125 atoms): 33 to 748 s each on 8 vCPUs (AMD EPYC).", "r²SCAN+rVV10 relaxation in our DFT code, with the learned potential PET-MAD choosing the steps, 36 runs (112 to 125 atoms): 32 to 209 s each on 16 vCPUs (AMD EPYC, Intel Xeon).", "r²SCAN+rVV10 single point in our DFT code, with a search for lower electronic states, 39 runs (112 to 125 atoms): 43 to 167 s each on 16 vCPUs (AMD EPYC, Intel Xeon).", "r²SCAN+rVV10 relaxation of a molecule in our DFT code, with the learned potential PET-MAD choosing the steps, 4 runs (2 to 6 atoms): 12 to 17 s each on 8 vCPUs (AMD EPYC).", "r²SCAN+rVV10 single point of a molecule in our DFT code, with a search for lower electronic states, 4 runs (2 to 6 atoms): 15 to 31 s each on 8 vCPUs (AMD EPYC).", "search for the step's paths with the learned potential PET-MAD and D3(BJ) (125 atoms): 3,958 s on 16 vCPUs (Intel Xeon).", "searches for saddles and their ends with a learned potential, and not DFT, 3 runs (125 atoms): 32 to 156 s each on one shared H100.", "turning groups about their bonds, with no energies: 3 s on 4 vCPUs (Intel Xeon).", "r²SCAN+rVV10 search for saddles and their ends in our DFT code, with the learned potential PET-MAD choosing the steps (125 atoms): 1,274 s on 16 vCPUs (Intel Xeon).", "relaxations with the learned potential PET-MAD and D3(BJ), 2 runs (123 atoms): 78 to 106 s each on 16 vCPUs (AMD EPYC, Intel Xeon).", "rev-vdW-DF2 single point in our DFT code, with a search for lower electronic states, 2 runs (120 to 123 atoms): 51 to 80 s each on 16 vCPUs (AMD EPYC, Intel Xeon).", "RPBE single point in our DFT code, with a search for lower electronic states, 2 runs (120 to 123 atoms): 31 to 85 s each on 16 vCPUs (AMD EPYC, Intel Xeon).", "HSE06-D3(BJ) single point in our DFT code, with a search for lower electronic states (123 atoms): 15 s on one H100.", "ωB97M-V single point in our DFT code, with a search for lower electronic states (123 atoms): 31 s on one H100.", "rev-vdW-DF2 single point of a molecule in our DFT code, with a search for lower electronic states, 2 runs (2 to 5 atoms): 10 to 22 s each on 8 vCPUs (AMD EPYC).", "RPBE single point of a molecule in our DFT code, with a search for lower electronic states, 2 runs (2 to 5 atoms): 5 to 8 s each on 8 vCPUs (AMD EPYC).", "HSE06-D3(BJ) single point of a molecule in our DFT code, with a search for lower electronic states, 2 runs (2 to 5 atoms): 9 to 24 s each on 8 vCPUs (AMD EPYC).", "ωB97M-V single point of a molecule in our DFT code, with a search for lower electronic states, 2 runs (2 to 5 atoms): 28 to 49 s each on 8 vCPUs (AMD EPYC).", "HSE06-D3(BJ) single point in our DFT code, with a search for lower electronic states (120 atoms): 13 s on one H200.", "ωB97M-V single point in our DFT code, with a search for lower electronic states (120 atoms): 23 s on one H200.", "rev-vdW-DF2 single points on 4 structures in our DFT code, with a search for lower electronic states (125 atoms): 194 s on 16 vCPUs (AMD EPYC).", "RPBE single points on 4 structures in our DFT code, with a search for lower electronic states (125 atoms): 481 s on 16 vCPUs (Intel Xeon).", "HSE06-D3(BJ) single points on 4 structures in our DFT code, with a search for lower electronic states (125 atoms): 54 s on one H200.", "ωB97M-V single points on 4 structures in our DFT code, with a search for lower electronic states (125 atoms): 122 s on one H200.", "r²SCAN+rVV10 force constants by finite differences in our DFT code, 5 runs (120 to 125 atoms): 212 to 593 s each on 16 vCPUs (AMD EPYC, Intel Xeon).", "r²SCAN+rVV10 force constants by finite differences in our DFT code, 2 runs (2 to 5 atoms): 22 to 82 s each on 8 vCPUs (AMD EPYC)."]}